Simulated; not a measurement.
{"series": "Ions by the loss of F from GaFClₙ, in the gas", "what_changes": "the number of Cl ligands, n", "about": "These values are gathered from the members' own records, and the series may have further members that aren't given here. A pair of members is compared in the methods that have both. The methods disagree on it if two put it in opposite orders, each by more than any stated margin, and it's otherwise too close to tell if one is within that margin. Signs are counted likewise. A percentage is null where the mean size is within the margin. Agreement between methods doesn't show that they're right.", "quantities": [{"quantity": "the threshold at 0 K of dissociative attachment, with the electron on what is lost, in eV", "methods_and_checks": ["A threshold is the least energy that an electron has to bring for the parts at rest, with no barrier or resonance calculated, and a negative one means that the step gives out energy. Single points in PySCF, in a triple-zeta basis with diffuse functions (quadruple zeta for CCSD(T)), on ωB97X-D3(BJ) structures, with a shared spin–orbit shift and, unless the value is vertical, zero-point energy. A member may never have been made. Each ion has the lowest form that any start reached. Other isomers weren't searched for, and may lie lower. Thresholds of attachment aren't checked against measurements."], "members": [{"member": "e⁻ + GaF → Ga + F⁻", "ωB97M-V": 2.63, "PBE0-D3(BJ)": 2.61, "r²SCAN-D4": 2.7, "B2GP-PLYP-D3(BJ)": 2.63, "CCSD(T)": 2.65}, {"member": "e⁻ + GaFCl → GaCl + F⁻", "ωB97M-V": -0.33, "PBE0-D3(BJ)": -0.17, "r²SCAN-D4": -0.02, "B2GP-PLYP-D3(BJ)": -0.27, "CCSD(T)": -0.27}, {"member": "e⁻ + GaFCl2 → GaCl2 + F⁻", "ωB97M-V": 1.81, "PBE0-D3(BJ)": 1.77, "r²SCAN-D4": 1.81, "B2GP-PLYP-D3(BJ)": 1.82, "CCSD(T)": 1.94}], "agreement": {"margin": 0.05, "all methods": {"on_each_member's_sign": {"agree": 2, "disagree": 0, "too_close_to_tell": 1}, "on_each_pair's_order": {"agree": 3, "disagree": 0}}, "PBE0-D3(BJ) against ωB97M-V": {"on_each_member's_sign": {"agree": 3, "disagree": 0}, "on_each_pair's_order": {"agree": 3, "disagree": 0}, "mean_difference": 0.0333, "mean_absolute_difference_as_percent_of_the_mean_size": 4.6, "mean_absolute_difference_in_changes_between_members_as_percent_of_their_mean_size": 6.8}, "r²SCAN-D4 against ωB97M-V": {"on_each_member's_sign": {"agree": 2, "disagree": 0, "too_close_to_tell": 1}, "on_each_pair's_order": {"agree": 3, "disagree": 0}, "mean_difference": 0.127, "mean_absolute_difference_as_percent_of_the_mean_size": 8.0, "mean_absolute_difference_in_changes_between_members_as_percent_of_their_mean_size": 10.5}, "B2GP-PLYP-D3(BJ) against ωB97M-V": {"on_each_member's_sign": {"agree": 3, "disagree": 0}, "on_each_pair's_order": {"agree": 3, "disagree": 0}, "mean_difference": 0.0233, "mean_absolute_difference_as_percent_of_the_mean_size": 1.5, "mean_absolute_difference_in_changes_between_members_as_percent_of_their_mean_size": 2.0}, "CCSD(T) against ωB97M-V": {"on_each_member's_sign": {"agree": 3, "disagree": 0}, "on_each_pair's_order": {"agree": 3, "disagree": 0}, "mean_difference": 0.07, "mean_absolute_difference_as_percent_of_the_mean_size": 4.4, "mean_absolute_difference_in_changes_between_members_as_percent_of_their_mean_size": 3.7}}}, {"quantity": "the threshold at 0 K of dissociative ionisation, in eV", "methods_and_checks": ["A threshold is the least energy that an electron has to bring for the parts at rest, with no barrier or resonance calculated, and a negative one means that the step gives out energy. Single points in PySCF, in a triple-zeta basis with diffuse functions (quadruple zeta for CCSD(T)), on ωB97X-D3(BJ) structures, with a shared spin–orbit shift and, unless the value is vertical, zero-point energy. A member may never have been made. Each ion has the lowest form that any start reached. Other isomers weren't searched for, and may lie lower. The check that follows covers only the members that are marked as within it. On 16 measured thresholds of dissociative ionisation (of halomethanes, three hydrides and three carbonyls), ωB97M-V is off by a mean of 0.25 eV (2.1%), which passes the limit of 3% that was set beforehand, as do its trends."], "members": [{"member": "e⁻ + GaF → Ga⁺ + F + 2 e⁻", "ωB97M-V": 11.88, "PBE0-D3(BJ)": 11.87, "r²SCAN-D4": 12.15, "B2GP-PLYP-D3(BJ)": 11.93, "CCSD(T)": 11.97}, {"member": "e⁻ + GaFCl → GaCl⁺ + F + 2 e⁻", "ωB97M-V": 12.93, "PBE0-D3(BJ)": 12.87, "r²SCAN-D4": 13.1, "B2GP-PLYP-D3(BJ)": 12.93, "CCSD(T)": 13.01}, {"member": "e⁻ + GaFCl2 → GaCl2⁺ + F + 2 e⁻", "ωB97M-V": 13.27, "PBE0-D3(BJ)": 13.17, "r²SCAN-D4": 13.37, "B2GP-PLYP-D3(BJ)": 13.28, "CCSD(T)": 13.4}], "agreement": {"margin": 0.05, "all methods": {"on_each_member's_sign": {"agree": 3, "disagree": 0}, "on_each_pair's_order": {"agree": 3, "disagree": 0}}, "PBE0-D3(BJ) against ωB97M-V": {"on_each_member's_sign": {"agree": 3, "disagree": 0}, "on_each_pair's_order": {"agree": 3, "disagree": 0}, "mean_difference": -0.0567, "mean_absolute_difference_as_percent_of_the_mean_size": 0.4, "mean_absolute_difference_in_changes_between_members_as_percent_of_their_mean_size": 6.5}, "r²SCAN-D4 against ωB97M-V": {"on_each_member's_sign": {"agree": 3, "disagree": 0}, "on_each_pair's_order": {"agree": 3, "disagree": 0}, "mean_difference": 0.18, "mean_absolute_difference_as_percent_of_the_mean_size": 1.4, "mean_absolute_difference_in_changes_between_members_as_percent_of_their_mean_size": 12.2}, "B2GP-PLYP-D3(BJ) against ωB97M-V": {"on_each_member's_sign": {"agree": 3, "disagree": 0}, "on_each_pair's_order": {"agree": 3, "disagree": 0}, "mean_difference": 0.02, "mean_absolute_difference_as_percent_of_the_mean_size": 0.2, "mean_absolute_difference_in_changes_between_members_as_percent_of_their_mean_size": 3.6}, "CCSD(T) against ωB97M-V": {"on_each_member's_sign": {"agree": 3, "disagree": 0}, "on_each_pair's_order": {"agree": 3, "disagree": 0}, "mean_difference": 0.1, "mean_absolute_difference_as_percent_of_the_mean_size": 0.8, "mean_absolute_difference_in_changes_between_members_as_percent_of_their_mean_size": 3.6}}}, {"quantity": "the threshold at 0 K of dissociative attachment, with the electron on what remains, in eV", "methods_and_checks": ["A threshold is the least energy that an electron has to bring for the parts at rest, with no barrier or resonance calculated, and a negative one means that the step gives out energy. Single points in PySCF, in a triple-zeta basis with diffuse functions (quadruple zeta for CCSD(T)), on ωB97X-D3(BJ) structures, with a shared spin–orbit shift and, unless the value is vertical, zero-point energy. A member may never have been made. Each ion has the lowest form that any start reached. Other isomers weren't searched for, and may lie lower. Thresholds of attachment aren't checked against measurements."], "members": [{"member": "e⁻ + GaF → Ga⁻ + F", "note": "One determinant may give only part of the spin–orbit lowering of the free Ga⁻, so thresholds that produce it may be too high.", "ωB97M-V": 5.79, "PBE0-D3(BJ)": 5.5, "r²SCAN-D4": 5.57, "B2GP-PLYP-D3(BJ)": 5.81, "CCSD(T)": 5.74}, {"member": "e⁻ + GaFCl → GaCl⁻ + F", "ωB97M-V": 2.85, "PBE0-D3(BJ)": 2.78, "r²SCAN-D4": 2.95, "B2GP-PLYP-D3(BJ)": 2.92, "CCSD(T)": 2.88}, {"member": "e⁻ + GaFCl2 → GaCl2⁻ + F", "ωB97M-V": 2.03, "PBE0-D3(BJ)": 2.02, "r²SCAN-D4": 2.16, "B2GP-PLYP-D3(BJ)": 2.14, "CCSD(T)": 2.19}], "agreement": {"margin": 0.05, "all methods": {"on_each_member's_sign": {"agree": 3, "disagree": 0}, "on_each_pair's_order": {"agree": 3, "disagree": 0}}, "PBE0-D3(BJ) against ωB97M-V": {"on_each_member's_sign": {"agree": 3, "disagree": 0}, "on_each_pair's_order": {"agree": 3, "disagree": 0}, "mean_difference": -0.123, "mean_absolute_difference_as_percent_of_the_mean_size": 3.5, "mean_absolute_difference_in_changes_between_members_as_percent_of_their_mean_size": 7.4}, "r²SCAN-D4 against ωB97M-V": {"on_each_member's_sign": {"agree": 3, "disagree": 0}, "on_each_pair's_order": {"agree": 3, "disagree": 0}, "mean_difference": 0.00333, "mean_absolute_difference_as_percent_of_the_mean_size": 4.2, "mean_absolute_difference_in_changes_between_members_as_percent_of_their_mean_size": 9.3}, "B2GP-PLYP-D3(BJ) against ωB97M-V": {"on_each_member's_sign": {"agree": 3, "disagree": 0}, "on_each_pair's_order": {"agree": 3, "disagree": 0}, "mean_difference": 0.0667, "mean_absolute_difference_as_percent_of_the_mean_size": 1.9, "mean_absolute_difference_in_changes_between_members_as_percent_of_their_mean_size": 2.4}, "CCSD(T) against ωB97M-V": {"on_each_member's_sign": {"agree": 3, "disagree": 0}, "on_each_pair's_order": {"agree": 3, "disagree": 0}, "mean_difference": 0.0467, "mean_absolute_difference_as_percent_of_the_mean_size": 2.2, "mean_absolute_difference_in_changes_between_members_as_percent_of_their_mean_size": 5.6}}}]}